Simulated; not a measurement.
{"formula": "CrO", "space_group": "Cccm", "property": "lattice thermal conductivity", "of": {"temperature_K": 600}, "method": {"name": "the phonons' Boltzmann equation with three-phonon, four-phonon and isotope scattering but none by spins, and wave-like tunnelling between branches, on forces from r²SCAN+U", "program": "The DFT code, phono3py 4.13 and FourPhonon 1.3, with our own scripts for the force constants", "known_error": "In our test of r²SCAN near 300 K on 44 crystals that are bonded in three dimensions, it lay typically 13% above single crystals' measured values and 50% above polycrystals', and one in ten was off by a factor of 2. None of those was a metal or a magnet, or held hydrogen."}, "notes": ["The conductivity is a mean over directions, for the perfect lattice as it is at 0 K, whether or not that survives to this temperature.", "The force constants were fitted to the forces in 90 randomly displaced supercells, with Born charges found by perturbation theory with PBEsol+U, on the crystal as relaxed in that, with a U of 2.8 eV on Cr.", "The forces are those of the antiferromagnetic state that was calculated, at 0 K. Heat that the spins carry is left out, and so is their scattering of phonons. That scattering would lower the lattice's part, above all where the spins are disordered. In our test at 300 K, MnF₂, MnO and MnTe, and NiO and Fe₂O₃ with a U, came out at 0.7 to 1.4 times their measured conductivities, but Cr₂O₃ at 3.4 times.", "The strongest bonds set the cubic forces' share, which says little of a loosely held atom.", "The carriers' medians are weighted by the heat that each mode carries, and that of the free path needn't be the product of the other two. These medians follow whichever modes still carry the heat, so more scattering can raise them.", "Branches are counted from the lowest at each wavevector.", "The phonons' mesh has 3,718 wavevectors, and a listed mode's share of the heat is that of all its equivalent wavevectors together. The modes nearest Γ also stand for the longer waves that the mesh misses, so their shares, and those of the lowest frequencies, depend on the mesh. The four-phonon rates are sampled at random, so the lifetime and share of a mode that is scattered mostly that way can be far off.", "Tunnelling between branches is in the conductivity, and is left out of the shares of the heat and of the medians.", "The grains' walls are taken to scatter every phonon. The values by axis within one grain include tunnelling.", "The heat capacity and the diffusivity too are the vibrations' alone.", "Wavevectors q are in the reciprocal axes of the conventional cell.", "The remaining notes are on the crystal's structure and ground state.", "In our tests on oxides, the gap in r²SCAN with a U missed measured ones by 0.5 eV on average, and was about as often too wide as too narrow.", "r²SCAN+U can choose the wrong magnetic order, or give one to a crystal that really has none."], "caution": "The crystal's structure or ground state is in some doubt; see the notes after the results.", "structure": {"cell": {"a": 4.144, "b": 4.237, "c": 5.355}, "sites": [["Cr", "4e", 0.25, 0.25, 0], ["O", "4a", 0, 0, 0.25]], "relaxed_in": "r²SCAN+U (U = 1 eV on Cr)", "starting_structure": "a calculated one from the Materials Project"}, "values": {"conductivity_W_per_m_K": 20, "conductivity_by_axis_W_per_m_K": {"a": 21, "b": 21, "c": 19}, "isotopically_pure_conductivity_W_per_m_K": 21, "conductivity_in_100_nm_grains_W_per_m_K": 13, "conductivity_by_axis_within_one_100_nm_grain_W_per_m_K": {"a": 14, "b": 14, "c": 12}, "frequency_below_which_heat_is_carried_in_100_nm_grains_cm-1": {"50%": 116, "90%": 271}, "percent_of_heat_by_the_lowest_three_branches_in_100_nm_grains": 68, "lattice_thermal_diffusivity_mm2_per_s": 6.2, "isochoric_heat_capacity_MJ_per_m3_K": 3.28, "heat_carriers": {"median_free_path_nm": 38, "median_speed_km_per_s": 3.9, "median_lifetime_ps": 9.2, "percent_of_heat_capacity_that_carries_half_the_heat": 2.2}, "frequency_below_which_heat_is_carried_cm-1": {"50%": 92, "90%": 233}, "percent_of_heat_by_frequency_cm-1": {"0 to 50": 19, "50 to 100": 37, "100 to 150": 15, "150 to 200": 14, "200 to 250": 7, "250 to 300": 2, "300 to 350": 2, "over 350": 4}, "percent_of_heat_by_branch": {"1": 28, "2": 23, "3": 26, "4": 8, "5": 9, "6": 3, "7 to 12": 4}, "modes_that_carry_the_most_heat": [{"branch": 3, "at": "q = (1/13, 0, 0)", "equivalent_wavevectors": 2, "frequency_cm-1": 35, "speed_km_per_s": 5.6, "lifetime_ps": 150, "percent_of_heat": 2.1}, {"branch": 3, "at": "q = (1/13, 0, 1/11)", "equivalent_wavevectors": 4, "frequency_cm-1": 57, "speed_km_per_s": 7.7, "lifetime_ps": 38, "percent_of_heat": 1.7}, {"branch": 3, "at": "q = (0, 1/13, 1/11)", "equivalent_wavevectors": 4, "frequency_cm-1": 58, "speed_km_per_s": 7.8, "lifetime_ps": 36, "percent_of_heat": 1.6}, {"branch": 3, "at": "q = (0, 0, 1/11)", "equivalent_wavevectors": 2, "frequency_cm-1": 50, "speed_km_per_s": 8.7, "lifetime_ps": 52, "percent_of_heat": 1.6}, {"branch": 3, "at": "q = (1/13, 1/13, 1/11)", "equivalent_wavevectors": 8, "frequency_cm-1": 70, "speed_km_per_s": 6.7, "lifetime_ps": 27, "percent_of_heat": 1.6}, {"branch": 3, "at": "q = (1/13, 1/13, 0)", "equivalent_wavevectors": 4, "frequency_cm-1": 59, "speed_km_per_s": 6.4, "lifetime_ps": 48, "percent_of_heat": 1.5}, {"branch": 3, "at": "q = (0, 1/13, 0)", "equivalent_wavevectors": 2, "frequency_cm-1": 35, "speed_km_per_s": 5.7, "lifetime_ps": 92, "percent_of_heat": 1.3}, {"branch": 2, "at": "q = (1/13, 1/13, 1/11)", "equivalent_wavevectors": 8, "frequency_cm-1": 41, "speed_km_per_s": 4.3, "lifetime_ps": 46, "percent_of_heat": 1.1}], "heat_capacity_weighted_anharmonic_linewidth_percent_of_frequency": 1.9, "cubic_forces_at_classical_thermal_displacements_percent_of_harmonic": 24, "four_phonon_percent_of_heat_carrying_phonons_scattering": 24, "tunnelling_percent_of_conductivity": 1}, "ground_state": {"method": "r²SCAN+U", "program": "dft", "energy_above_hull_meV_per_atom": 79, "magnetic_order": "antiferromagnetic"}, "notes_on_the_results": {"notes": ["The conductivity would be 44% higher without four-phonon scattering, and 1% lower in the relaxation-time approximation.", "Our own correction for the longest sound waves, which phono3py's mesh samples poorly, gives 7% of the conductivity.", "By the fitted force constants, the lowest optical mode at Γ is 170 cm⁻¹, moving the atoms mostly along a, with 92% of its kinetic energy on Cr; and the lowest mode of the waves that double the cell, at q = (0, 0, 1/2), is 58 cm⁻¹, with 64% of its kinetic energy on Cr and 36% on O. A mode can be low because its atoms are heavy, so these shares needn't show which atom is held most loosely.", "A separate calculation of its harmonic spectrum, by frozen waves, found no imaginary mode at its own wavevectors.", "The remaining notes are on the crystal's structure and ground state.", "The crystal's relaxation began in space group C2/c with 4 atoms in the primitive cell, and ended within 0.03 Å of the higher symmetry of space group Cccm.", "The lowest calculated mixture of competing phases rests on the fitted energy of Cr, with which that metal's compounds are usually off by 0.1 eV for each of its atoms, and seldom by over 0.3. Alloys and other metal-rich compounds of Cr are left out in r²SCAN+U, and one of them might lower the mixture.", "In rougher runs, whose k-points may differ, another magnetic order lies only 0.2 meV per Cr above the one that is given, and has a gap in r²SCAN+U that is about 0.5 eV wider."]}, "run_times": {"this_property": ["Drawing of randomly displaced supercells: 1 s on 4 vCPUs (Intel Xeon).", "r²SCAN+U single point, 82 runs (spin-polarised): from 10 s (32 atoms, 18 k-points) to 79 s (40 atoms, 60 k-points) on 16 vCPUs, summing to 28 min.", "r²SCAN+U single point, 12 runs (24 atoms, 18 k-points, spin-polarised): 23 to 31 s each on 4 vCPUs (AMD EPYC), summing to 5.5 min.", "PBEsol+U single point, 4 runs (8 atoms, spin-polarised): from 5 s (60 k-points, light settings) to 7 s (96 k-points) on 4 vCPUs (AMD EPYC), summing to 24 s.", "PBEsol+U search for the lowest filling of the orbitals, 2 runs (8 atoms, 36 k-points, spin-polarised, light settings): 3 to 6 s each on 4 vCPUs (AMD EPYC).", "PBEsol+U relaxation (8 atoms, 96 k-points, spin-polarised, 5 steps): 13 s on 4 vCPUs (AMD EPYC).", "PBEsol+U relaxation (8 atoms, 420 k-points, spin-polarised, 3 steps): 15 s on 16 vCPUs (AMD EPYC).", "PBEsol+U single point with band energies (8 atoms, 420 k-points, bands at 200 k-points, spin-polarised): 6 s on 16 vCPUs (AMD EPYC).", "PBEsol+U single point with band energies, 2 runs (8 atoms, 420 k-points, spin-polarised): 13 s (bands at 28 k-points) and 13 s (bands at 10 k-points) on 4 vCPUs (AMD EPYC).", "PBEsol+U DFPT permittivity and Born charges with their ground state (8 atoms, 150 k-points, 600-point k-mesh for the field's response in a reduced basis, 960-point k-mesh for the sum of the electric susceptibility, spin-polarised): 1.9 min on 16 vCPUs (AMD EPYC).", "phono3py and FourPhonon, phonon Boltzmann transport with three-phonon scattering and randomly sampled four-phonon processes, after a fit of force constants to given forces (4 atoms, 3,718 three-phonon q-points): 4.6 min on 16 vCPUs (AMD EPYC).", "Together these used 9.8 vCPU-hours."]}}